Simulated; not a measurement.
{"film": "TiN", "face": "TiN(100)", "precursor": "Ti(N(CH3)2)2Cl2", "co_reactants": ["H2", "NH3"], "about": "A calculated cycle of thermal atomic layer deposition (ALD), in growth on one face of the film itself, so it says nothing of nucleation on another material. Its values are calculated, and use a measurement only where they say so. The precursor and the process may never have been tried, and volatility wasn't calculated. * marks an adsorbed species, (g) a gas and (s) a solid. Formulas show which atoms are joined, and no multiple bonds.", "caveat": "In rev-vdW-DF2's tests of this slab with Cl, CO and an adatom, a finer k-mesh than the energies' moved an energy of adsorption by up to 0.03 eV (1.4%), a wider cell (where the site was the same) by 0.010 eV (0.5%), and more held layers by 0.12 eV (6.2%), where the percentages are of those energies' mean size. Its low work function can bring the program's warning of density in the vacuum, but 7.5 Å more vacuum moved the energies of NH₃, NH₂ and Br by under 0.001 eV (0.1% of their binding). Vibrations are taken on a rigid slab, so by the reduced mass the stretch of a bond to one of its N, other than H's, can be a quarter or more too low.", "series": ["Thermal ALD on TiN(100) with H2 and then NH3, in which the metal's precursor changes", "Thermal ALD on TiN(100) from Ti(N(CH3)2)2Cl2, in which the co-reactant changes", "Thermal ALD from Ti(N(CH3)2)2Cl2 and H2 and then NH3, in which the film or its face changes"], "conditions": "Ti(N(CH3)2)2Cl2 at 10 Pa for 2 s, then H2 at 100 Pa for 10 s, then NH3 at 100 Pa for 10 s, each followed by 5 s in vacuum.", "method": {"slab": "The slab was cut from the crystal at rev-vdW-DF2's lattice (a = 4.230 Å), and is 6.4 Å thick, with its lowest 50% of atoms held and N and Ti outermost. In rev-vdW-DF2 it had the lowest surface energy of 6 endings with the film's own formula, of 6 low-index faces that aren't polar, each in its smallest cell.", "dft": "Plane-wave PAW DFT in our DFT code. Each adsorbed fragment and each step was calculated alone on a slab about 11 to 14 Å wide. Learned potentials proposed poses and paths, and rev-vdW-DF2 gave the structures and the adsorbates' harmonic vibrations. r²SCAN+rVV10, optB88-vdW and RPBE are single points on those. optB88-vdW is close kin to rev-vdW-DF2, so their agreement shows little. RPBE has no dispersion, and can leave a molecule unbound on those structures, which acts as a false barrier to its landing, so its kinetics means little for bulky precursors.", "network": "The steps were listed by rule: the loss of each ligand, the scissions of small fragments, chosen transfers of H and of ligands, and the ways to volatile products. A step outside that list may be faster. A metal complex or silane that any of our cycles doses is taken only in the pose in which it lands, even where a step makes it on the face. Some have a form that is lower by 0.2 to about 2 eV, so such a step can be far too slow. A larger ligand breaks down only by the one or two routes that a rough search with the learned potential PET-MAD found easiest, and takes H in one order. That choice matters: for one Ru precursor, adding other cycles' carbon fragments cut the growth 7 to 600 times, and the precursor's own deposition thousands of times. On a nitride the metal can also take one NH3, or a fragment of it, which may have fewer H as ligands leave. It keeps that while its other ligands leave in one assumed order. The metal and its N then join a nitride as at a kink, bare or with one adsorbed O, or in the further run with one halogen, and nitrides can grow in every run. No N bridges two adsorbed metal atoms, and the slab's own N can be bonded to, but leaves only by way of the solid. An amine or a hydrazine gives the metal N only by breaking on the face. For crowding, species with only N, H and the metal count as a co-reactant's, whichever reactant brought their N.", "rates": "Harmonic transition-state theory, on the adsorbates' own modes less a saddle's lowest, with those under 50 cm⁻¹ raised to that, and ideal gases with their full entropy. There's no tunnelling, and equivalent paths count once. Diffusion and a molecule's landing in its adsorbed state are assumed to have no barrier. An atom joins or leaves a solid, with no barrier, as a bare adatom. On a flat face a lone one usually lies well above the solid, so the last ligand may leave more easily at a real step or island. A metal atom can also do so with one of the face's O, as at a kink, and in a further run with one halogen. Either can give etching, which may or may not be real. Where DFT's layers of a compound film's own elements, or of Al or Zn, gather into islands, atoms also pass straight between those and the solids, which can speed etching as well as growth, though a step's values are a lone adatom's. Other atoms first have to leave theirs.", "simulation": "Our own mean-field rate equations, with 15 sites a nm² and nothing fitted to measurements, ran from the clean face for up to 100 cycles. Residues can go on building up for thousands, so even a growth that isn't marked as still changing may later fall, or stop. By-products never return, one with a metal, Si or B but no C or H leaves no faster than its vapour pressure in that functional allows (where it isn't also a reactant, and the calculated solids and 100 Pa of O2 can make it up; RPBE's is often many powers of ten above the others', and can give false etching), and the face keeps its structure. In a cycle, residues stay on top and block the face, and a solid that their chemical potentials favour is only noted. The precursor was also run by itself, on the steps that all its cycles on this face share, and once more with its metal's carbides, nitrides, oxides and phosphides free to grow and one atomic layer of the film within reach. Any carbon of its own can also become graphite, with no barrier, in a third such run, and in no other. In those three its own O, and its N except on a nitride, are crowded as its other fragments are. No other solid has a surface of its own, so the model can miss the growth of an oxide that ends a real window. The cycles ended sooner only where they repeated exactly, or were very slow to integrate. Any others are marked as still changing if their deposit varied by over 5% plus 0.005 atoms a nm² in the last 30, unless they swing. A swing's mean can depend on the time steps. The metal and each calculated compound of the film's two elements can grow, with no barrier to nucleation or to mixing, though a bare metal atom reaches a compound only through its pure solid, and one atomic layer of the earlier film can react in each cycle, or in the whole of a reactant's run by itself. Many windows rest on that depth. Bare foreign adatoms that are under 1e-20 a site name no solid, unless the face also holds islands of them, or bare carbon chains.", "crowding": "A fragment's binding weakens as in DFT's layers of it, or of one with the same two or more atoms other than H, and steeply beyond the densest, which a small cell can make too sharp for a large ligand. Any other, and NH3, is raised by the layer's spreading pressure times its van der Waals footprint, and if it's volatile by at most its binding. Any attraction in DFT's layers is left out, unless single atoms gather into islands. A gas with a calculated vapour pressure counts as volatile above 1e-4 Pa, a sharp switch that can itself start or stop the growth. Only this cycle's own layers lend their curves, so another cycle on this face may crowd the same fragment differently. A molecule that may lie on top of the layer takes almost no room, so one that evaporates slowly can pile up past a layer. A metal complex's saddle is raised as its reactants are, and any other by the mean of its two sides. There are no hydrogen bonds between unlike species, so NH3 and H2O are hindered too much. In 5678 of our rev-vdW-DF2 calculations of a fragment or a saddle in a layer of another, made after this rule was chosen, the mean rise was 0.52 eV, and 0.80 eV by this rule, whose mean error was 0.50 eV (77% of the rises' mean size). 40% of those layers were of O, CO, Cl or F, and 75% on pure metals. A full layer can jam, since a step's products need their whole size in it, which can give a false lack of growth. Growth can be very sensitive to those sizes: making one residue 7% smaller cut one cycle's a hundredfold, and giving fragments that differ only in H their own sizes, in place of one, moved some onsets by over 200 K, in several functionals alike. The model also assumes that H crowds only H, that bare metal atoms crowd only each other, that a co-reactant's own O, N, halogen, Si, B, Al or Zn species crowd only each other (but for O beside a halide or oxide precursor), and that all the rest crowd each other. In DFT's layers those groups do crowd each other. The assumption stands in for a real layer's defects and for reactions on top of it, so the groups' amounts can add up to more than a real face holds. One further run has a single group. Where a layer was calculated in two cells, and its lone fragment binds more strongly in the wider one than in the narrower, that gain is left out, as is any smaller repulsion."}, "checks_against_measurements": ["This model missed our pass mark against published processes (70% of each outcome right, and temperatures within 50 K, better than guessing their median and 75% in order). So did an earlier version, whose cases guided its changes. It ran at its own doses, on flat faces, and is fitted to no case, but wasn't built blind to any. Growth counted, self-limited or not, at any temperature that the paper tried, unless one foreign solid stayed favoured. The figures are rev-vdW-DF2's. Its new cases are too few for a pass. Of 6 processes that grew the metal, it grew it in 3, but all of those are just old cases with one more dose. In 6 that grew an oxide or a nitride, it grew no metal, but nothing else either. For 7 precursors, its temperatures of decomposition were a mean 219 K from the published ones (42% of the absolute temperature; +162 K with its sign), or 120 K (23%; +40 K) if their carbon can become graphite, against 85 K for guessing their median. Many of the published ones are only upper bounds, and one is disputed. On the old cases, which are no test of the changes, it grew the metal in 19 of the 24 that did (RPBE in 4, and rev-vdW-DF2 in 2 if every adsorbate crowds every other), and wrongly in 3 of the 11 that didn't. It was off by 78 K (16%; +58 K) in 18 lowest reported temperatures of growth, against 47 K for guessing, and by 267 K (50%; +255 K) in 8 of decomposition, or 126 K (24%; +37 K) with graphite, against 86 K. Temperatures outside 50 to 650 °C count as those ends, and without graphite 9 of the 15 precursors didn't decompose below 650 °C. Most of the processes that grew the metal burn the ligands of Ru, Rh or Ir, and none confirms the model's growth from a chloride, or of a silicide or an aluminide.", "The model also missed our pass mark on published processes for Co, Cu, Ni, Pt, W and four nitrides, with no silicide or aluminide among them. They were listed beforehand, but the model was then changed after runs on closely related cycles, and a few weren't calculated. In rev-vdW-DF2 it grew the metal in 13 of 15 that did (7 if every adsorbate crowds every other, and 4 in RPBE), though two of those were only a Cu precursor's own decomposition. The count stayed at 13 until more of nitrogen's steps were added, which made it 14, but that came after these results had been seen, so the gain is no test. It grew the metal in just 2 of 12 more that had been set aside as poorer tests. It grew a conducting nitride in 2 of 10 that did, and only from 450 °C. Of 28 that gave an oxide, another nitride or nothing, it wrongly grew the conductor in 11 (4 with that crowding), and nothing in 14. With O₂ or O₃ as the only co-reactant, all 12 processes of Co, Cu, Ni and W really gave oxides, but it gave the metal in 7. It was off by a mean 122 K (23% of the absolute temperature; +89 K with its sign) in 11 lowest reported temperatures of growth, most of all on the nitrides, against 79 K for guessing their median. In 11 temperatures of decomposition, many only bounds and none on Cu or Ni, it was off by 264 K (51%; +264 K), or 135 K (26%; +84 K) with graphite, against 66 K. Those figures count as 650 °C the 2 that didn't grow below that, and the 7 that didn't decompose (1 with graphite).", "Against the tabulated enthalpies of 26 whole reactions of 12 precursors (halides, carbonyls and RuO₄), for each molecule of precursor, the mean absolute error was 1.57 eV (47% of the mean size) in rev-vdW-DF2, 1.59 (47%) in r²SCAN+rVV10, 1.94 (57%) in optB88-vdW and 1.76 (52%) in RPBE. Every one was too far uphill in every method, so the methods' spread doesn't show this error. VASP repeated three of them in all but RPBE, and was a further 0.05 to 0.36 eV uphill (2% to 13% of the error). In rev-vdW-DF2, 93 differences between them of over 0.3 eV (5.1 on average) were 15% off, and 95% had the right sign. So rev-vdW-DF2 missed our pass mark (0.5 eV and 15%). For 3 that burn two precursors' ligands, the mean absolute error was 5.53 eV (8.9% of the mean size) in rev-vdW-DF2, 4.46 (7.1%) in r²SCAN+rVV10, 5.67 (9.1%) in optB88-vdW and 4.88 (7.8%) in RPBE. So rev-vdW-DF2 missed our pass mark (the same).", "Against 15 barriers of small molecules on Ru, Rh, Ir and NiAl, derived from measurements (three are those of functionals that match molecular beams, one of them RPBE), the mean absolute error was 0.41 eV (46% of the mean size) in rev-vdW-DF2, 0.50 (55%) in r²SCAN+rVV10, 0.35 (39%) in optB88-vdW and 0.16 (18%) in RPBE. On average rev-vdW-DF2 put the 7 from the gas 0.56 eV (77%) too low, the 5 splittings on the surface 0.29 eV (31%) too low and the 3 recombinations 0.28 eV (22%) too high. In rev-vdW-DF2, 29 differences between them of over 0.2 eV (0.87 on average) were 58% off, and 86% had the right sign. So rev-vdW-DF2 missed our pass mark (0.2 eV and 25%, with differences under 50% off and 85% right in sign). RPBE met it. Trends between faces are barely tested. No measured case had a halogen, a precursor or a large ligand, or was on Mo or a silicide.", "Against 9 binding energies of H, O and small molecules on Ru, Rh and Ir, derived from measurements, the mean absolute error was 0.33 eV (29% of the mean size) in rev-vdW-DF2, 0.49 (43%) in r²SCAN+rVV10, 0.33 (29%) in optB88-vdW and 0.29 (25%) in RPBE. In rev-vdW-DF2, all of them were too strong. RPBE's error is mostly that of NH₃ and two alkanes, which it binds too weakly or not at all. In rev-vdW-DF2, 7 differences between them of over 0.2 eV (0.61 on average) were 25% off, and 100% had the right sign. So rev-vdW-DF2 missed our pass mark (0.2 eV and 25%, with differences under 50% off and 85% right in sign). Trends between faces are barely tested. No measured case had a halogen, a precursor or a large ligand, or was on Mo or a compound."], "this_network": {"fragments": 93, "steps": {"with a saddle": 176, "with no saddle on their lowest proposed path": 4, "with an estimated top": 9, "dropped, since a fragment of theirs falls apart by itself": 2, "left out for want of a value": 4}, "layers": 14, "left_out": ["Ti(N(CH3)2)2Cl2* + H* → Ti(N(CH3)2)2Cl* + HCl*", "Ti(N(CH3)2)2(NH2)Cl2* + H* → Ti(N(CH3)2)2(NH2)Cl* + HCl*", "Ti(N(CH3)2)2(NH)Cl* + H* → Ti(N(CH3)2)2(NH)* + HCl*", "Ti(N(CH3)2)2NCl* + H* → Ti(N(CH3)2)2N* + HCl*"]}, "how_steps_are_given": "Each functional's list is the reaction energy and the barrier (electronic, in eV), and log10 of the rate constant per second at 200, 300 and 400 °C. All are for the bare face, and count from reactants that lie apart, so crowding changes them. A rate is the constant times each reactant's coverage, and a landing's is for one site at its dose's pressure. The bonds and the prefactor are rev-vdW-DF2's, and the prefactor goes with the electronic barrier at 300 °C. The lists of fastest steps rank only scissions, chosen transfers and desorption, and not additions or most other reverse steps, which may be faster.", "cycle": {"simulation": "rev-vdW-DF2's at 400 °C", "outcome": "no growth of TiN", "route": "A closed route for one unit of film, which doesn't run at any useful rate. It's pieced together from the commonest steps in any of that simulation's cycles, with a preference for taking up a co-reactant and for ordinary by-products. On balance this route takes up no H2.", "net": {"reaction": "Ti(N(CH3)2)2Cl2(g) + NH3(g) → TiN(s) + 3/2 HN(CH3)2(g) + 1/2 CH3NCH2(g) + 2 HCl(g)", "electronic energy, and free energy at 200, 300 and 400 °C with each gas at 1 bar, in eV": {"rev-vdW-DF2": [1.38, -0.03, -0.27, -0.5], "r²SCAN+rVV10": [1.53, 0.12, -0.11, -0.35], "optB88-vdW": [1.51, 0.11, -0.13, -0.37], "RPBE": [1.68, 0.27, 0.03, -0.2]}, "agreement": "The functionals disagree on the sign at 300 °C, where they differ by up to 0.30 eV, or 222% of its mean size."}, "doses": [{"dose": "Ti(N(CH3)2)2Cl2", "sum": "2 Ti(N(CH3)2)2Cl2(g) → Ti(CH3NCH2)(N(CH3)2)* + TiCl4* + 3/2 HN(CH3)2(g) + 1/2 CH3NCH2(g)", "steps": [{"step": "Ti(N(CH3)2)2Cl2(g) → Ti(N(CH3)2)2Cl2*", "times": "2", "rev-vdW-DF2": [-3.38, 0.0, 3.7, 3.7, 3.7], "r²SCAN+rVV10": [-3.93, 0.0, 3.7, 3.7, 3.7], "optB88-vdW": [-3.62, 0.0, 3.7, 3.7, 3.7], "RPBE": [-0.64, 0.0, 0.3, -0.7, -1.3]}, {"step": "Ti(N(CH3)2)2Cl2* → Ti(CH3NCH2)(N(CH3)2)Cl2* + H*", "times": "1/2", "rev-vdW-DF2": [1.1, 1.7, -2.7, 0.2, 2.3], "r²SCAN+rVV10": [0.97, 1.84, -4.2, -1.0, 1.2], "optB88-vdW": [1.06, 1.74, -3.1, -0.1, 2.0], "RPBE": [0.81, 1.34, 1.2, 3.4, 5.0], "bonds_at_the_saddle": "C–H 1.74 Å", "log10_prefactor": 15.2}, {"step": "Ti(CH3NCH2)(N(CH3)2)Cl2* → Ti(N(CH3)2)Cl2* + CH3NCH2*", "times": "1/2", "rev-vdW-DF2": [1.05, 1.12, 1.7, 3.9, 5.3], "r²SCAN+rVV10": [1.33, 1.33, 0.3, 2.7, 4.3], "optB88-vdW": [1.05, 1.08, 2.2, 4.2, 5.7], "RPBE": [0.88, 1.15, 1.5, 3.6, 5.2], "bonds_at_the_saddle": "Ti–C 3.49 Å", "log10_prefactor": 13.7}, {"step": "Ti(N(CH3)2)2Cl2* → Ti(N(CH3)2)2Cl* + Cl*", "rev-vdW-DF2": [0.94, 1.12, 1.8, 3.9, 5.3], "r²SCAN+rVV10": [0.99, 1.18, 1.2, 3.3, 4.9], "optB88-vdW": [0.94, 1.12, 1.9, 3.9, 5.4], "RPBE": [0.57, 1.03, 2.8, 4.7, 6.0], "bonds_at_the_saddle": "Ti–Cl 3.60 Å", "log10_prefactor": 13.7}, {"step": "Ti(N(CH3)2)2Cl2* → Ti(N(CH3)2)Cl2* + N(CH3)2*", "times": "1/2", "rev-vdW-DF2": [1.1, 1.63, -3.3, -0.3, 1.8], "r²SCAN+rVV10": [1.2, 1.75, -4.6, -1.4, 0.9], "optB88-vdW": [1.1, 1.62, -3.2, -0.2, 1.9], "RPBE": [0.57, 1.51, -2.0, 0.8, 2.7], "bonds_at_the_saddle": "Ti–N 3.59 Å", "log10_prefactor": 14.0}, {"step": "Ti(N(CH3)2)2Cl* → Ti(N(CH3)2)2* + Cl*", "rev-vdW-DF2": [0.78, 1.03, 2.2, 4.1, 5.4], "r²SCAN+rVV10": [0.67, 1.0, 2.5, 4.3, 5.6], "optB88-vdW": [0.72, 0.98, 2.6, 4.5, 5.7], "RPBE": [0.49, 0.9, 3.5, 5.2, 6.3], "bonds_at_the_saddle": "Ti–Cl 3.46 Å", "log10_prefactor": 13.1}, {"step": "Ti(N(CH3)2)2* → Ti(CH3NCH2)(N(CH3)2)* + H*", "rev-vdW-DF2": [0.64, 0.64, 7.5, 8.5, 9.2], "r²SCAN+rVV10": [0.44, 0.44, 9.2, 9.8, 10.2], "optB88-vdW": [0.61, 0.61, 7.8, 8.7, 9.4], "RPBE": [0.58, 0.58, 8.2, 9.0, 9.7], "bonds_at_the_saddle": "C–H 1.50 Å", "log10_prefactor": 14.1}, {"step": "Ti(N(CH3)2)Cl2* → TiCl2* + N(CH3)2*", "rev-vdW-DF2": [0.99, 1.64, -4.4, -1.4, 0.7], "r²SCAN+rVV10": [0.91, 1.63, -4.2, -1.2, 0.9], "optB88-vdW": [0.94, 1.6, -3.9, -1.0, 1.1], "RPBE": [0.69, 1.58, -3.7, -0.8, 1.2], "bonds_at_the_saddle": "Ti–N 3.40 Å", "log10_prefactor": 13.1}, {"step": "N(CH3)2* + H* → HN(CH3)2*", "times": "3/2", "rev-vdW-DF2": [-0.65, 0.46, 7.0, 8.0, 8.6], "r²SCAN+rVV10": [-0.45, 0.67, 4.9, 6.2, 7.1], "optB88-vdW": [-0.53, 0.62, 5.4, 6.6, 7.4], "RPBE": [-0.55, 0.59, 5.6, 6.8, 7.6], "bonds_at_the_saddle": "N–H 1.53 Å", "log10_prefactor": 12.0}, {"step": "HN(CH3)2* → HN(CH3)2(g)", "times": "3/2", "rev-vdW-DF2": [1.03, 1.03, 6.9, 8.6, 9.7], "r²SCAN+rVV10": [1.15, 1.15, 5.6, 7.5, 8.8], "optB88-vdW": [1.12, 1.12, 5.9, 7.7, 9.0], "RPBE": [0.19, 0.19, 13.0, 13.1, 13.1], "log10_prefactor": 17.6}, {"step": "CH3NCH2* → CH3NCH2(g)", "times": "1/2", "rev-vdW-DF2": [1.04, 1.04, 6.4, 8.1, 9.3], "r²SCAN+rVV10": [1.16, 1.16, 5.1, 7.0, 8.4], "optB88-vdW": [1.13, 1.13, 5.5, 7.3, 8.7], "RPBE": [0.27, 0.27, 13.0, 13.1, 13.1], "log10_prefactor": 17.3}, {"step": "TiCl2* + Cl* → TiCl3*", "rev-vdW-DF2": [-0.54, 0.37, 8.4, 9.1, 9.5], "r²SCAN+rVV10": [-0.53, 0.43, 7.6, 8.5, 9.0], "optB88-vdW": [-0.49, 0.38, 8.2, 8.9, 9.4], "RPBE": [-0.41, 0.52, 6.7, 7.7, 8.4], "bonds_at_the_saddle": "Ti–Cl 3.52 Å", "log10_prefactor": 12.3}, {"step": "TiCl3* + Cl* → TiCl4*", "rev-vdW-DF2": [-0.96, 0.27, 9.1, 9.6, 9.9], "r²SCAN+rVV10": [-0.88, 0.43, 7.4, 8.2, 8.7], "optB88-vdW": [-0.92, 0.28, 8.9, 9.5, 9.8], "RPBE": [-0.67, 0.46, 7.1, 7.9, 8.5], "bonds_at_the_saddle": "Ti–Cl 3.87 Å", "log10_prefactor": 11.9}]}, {"dose": "H2", "sum": "Ti(CH3NCH2)(N(CH3)2)* + 1/2 TiCl4* + 1/2 H2(g) → Ti(N(CH3)2)2Cl2(g) + 1/2 Ti*", "steps": [{"step": "TiCl4* → TiCl3* + Cl*", "times": "1/2", "rev-vdW-DF2": [0.96, 1.23, 0.3, 2.6, 4.2], "r²SCAN+rVV10": [0.88, 1.3, -0.5, 1.9, 3.6], "optB88-vdW": [0.92, 1.2, 0.5, 2.8, 4.3], "RPBE": [0.67, 1.13, 1.3, 3.4, 4.9], "bonds_at_the_saddle": "Ti–Cl 3.87 Å", "log10_prefactor": 13.4}, {"step": "TiCl3* → TiCl2* + Cl*", "times": "1/2", "rev-vdW-DF2": [0.54, 0.9, 2.9, 4.6, 5.8], "r²SCAN+rVV10": [0.53, 0.97, 2.2, 4.0, 5.3], "optB88-vdW": [0.49, 0.87, 3.3, 4.9, 6.0], "RPBE": [0.41, 0.93, 2.7, 4.4, 5.6], "bonds_at_the_saddle": "Ti–Cl 3.52 Å", "log10_prefactor": 12.5}, {"step": "TiCl2* → TiCl* + Cl*", "times": "1/2", "rev-vdW-DF2": [1.5, 1.65, -4.6, -1.6, 0.6], "r²SCAN+rVV10": [1.35, 1.62, -4.3, -1.3, 0.8], "optB88-vdW": [1.45, 1.61, -4.2, -1.2, 0.9], "RPBE": [1.32, 1.55, -3.5, -0.7, 1.3], "bonds_at_the_saddle": "Ti–Cl 4.03 Å", "log10_prefactor": 12.9}, {"step": "H2(g) → H2*", "times": "1/2", "rev-vdW-DF2": [-0.12, 0.0, 5.6, 5.6, 5.6], "r²SCAN+rVV10": [-0.17, 0.0, 5.8, 5.7, 5.7], "optB88-vdW": [-0.13, 0.0, 5.7, 5.7, 5.7], "RPBE": [0.07, 0.07, 3.5, 3.9, 4.2]}, {"step": "TiCl* → Ti* + Cl*", "times": "1/2", "rev-vdW-DF2": [1.01, 1.15, 0.5, 2.6, 4.1], "r²SCAN+rVV10": [1.28, 1.28, -1.0, 1.5, 3.2], "optB88-vdW": [1.01, 1.12, 0.7, 2.8, 4.3], "RPBE": [1.09, 1.15, 0.4, 2.6, 4.1], "bonds_at_the_saddle": "Ti–Cl 3.52 Å", "log10_prefactor": 12.7}, {"step": "H2* → 2 H*", "times": "1/2", "rev-vdW-DF2": [0.61, 0.89, 2.6, 4.2, 5.2], "r²SCAN+rVV10": [0.36, 0.85, 3.1, 4.5, 5.5], "optB88-vdW": [0.51, 0.94, 2.0, 3.7, 4.8], "RPBE": [0.54, 0.94, 2.1, 3.7, 4.8], "bonds_at_the_saddle": "H–H 1.19 Å", "log10_prefactor": 11.9}, {"step": "Ti(CH3NCH2)(N(CH3)2)* + H* → Ti(N(CH3)2)2*", "rev-vdW-DF2": [-0.64, 0.0, 13.0, 13.1, 13.1], "r²SCAN+rVV10": [-0.44, 0.0, 12.5, 12.6, 12.6], "optB88-vdW": [-0.61, 0.0, 13.0, 13.1, 13.1], "RPBE": [-0.58, 0.0, 13.0, 13.1, 13.1], "bonds_at_the_saddle": "C–H 1.50 Å", "log10_prefactor": 13.1}, {"step": "Ti(N(CH3)2)2* + Cl* → Ti(N(CH3)2)2Cl*", "rev-vdW-DF2": [-0.78, 0.24, 9.4, 9.9, 10.2], "r²SCAN+rVV10": [-0.67, 0.33, 8.5, 9.1, 9.6], "optB88-vdW": [-0.72, 0.26, 9.3, 9.7, 10.1], "RPBE": [-0.49, 0.42, 7.6, 8.4, 8.9], "bonds_at_the_saddle": "Ti–Cl 3.46 Å", "log10_prefactor": 12.0}, {"step": "Ti(N(CH3)2)2Cl* + Cl* → Ti(N(CH3)2)2Cl2*", "rev-vdW-DF2": [-0.94, 0.18, 9.8, 10.1, 10.4], "r²SCAN+rVV10": [-0.99, 0.19, 9.6, 10.0, 10.2], "optB88-vdW": [-0.94, 0.18, 9.8, 10.1, 10.4], "RPBE": [-0.57, 0.45, 6.8, 7.7, 8.3], "bonds_at_the_saddle": "Ti–Cl 3.60 Å", "log10_prefactor": 11.7}, {"step": "Ti(N(CH3)2)2Cl2* → Ti(N(CH3)2)2Cl2(g)", "rev-vdW-DF2": [3.38, 3.38, -12.7, -6.6, -2.4], "r²SCAN+rVV10": [3.93, 3.93, -18.6, -11.5, -6.5], "optB88-vdW": [3.62, 3.62, -15.3, -8.7, -4.2], "RPBE": [0.64, 0.64, 13.0, 13.1, 13.1], "log10_prefactor": 23.1}]}, {"dose": "NH3", "sum": "1/2 TiCl4* + 1/2 Ti* + NH3(g) → TiN(s) + 1/2 H2(g) + 2 HCl(g)", "steps": [{"step": "TiCl4* → TiCl3* + Cl*", "times": "1/2", "values": "as above"}, {"step": "TiCl3* → TiCl2* + Cl*", "times": "1/2", "values": "as above"}, {"step": "TiCl2* → TiCl* + Cl*", "times": "1/2", "values": "as above"}, {"step": "NH3(g) → NH3*", "rev-vdW-DF2": [-0.86, 0.0, 5.3, 5.2, 5.2], "r²SCAN+rVV10": [-0.93, 0.0, 5.3, 5.2, 5.2], "optB88-vdW": [-0.89, 0.0, 5.3, 5.2, 5.2], "RPBE": [-0.37, 0.0, 5.3, 5.2, 5.2]}, {"step": "TiCl* → Ti* + Cl*", "times": "1/2", "values": "as above"}, {"step": "Ti* → Ti(s)", "reaction_energy_eV": {"rev-vdW-DF2": -2.1, "r²SCAN+rVV10": -2.35, "optB88-vdW": -2.06, "RPBE": -2.4}}, {"step": "NH3* → NH2* + H*", "times": "2", "rev-vdW-DF2": [0.78, 1.06, 2.4, 4.1, 5.2], "r²SCAN+rVV10": [0.55, 1.03, 2.7, 4.3, 5.4], "optB88-vdW": [0.64, 1.08, 2.1, 3.8, 5.0], "RPBE": [0.67, 1.1, 1.9, 3.7, 4.9], "bonds_at_the_saddle": "N–H 1.51 Å", "log10_prefactor": 13.3}, {"step": "NH2* → NH* + H*", "rev-vdW-DF2": [1.2, 1.61, -3.4, -0.6, 1.3], "r²SCAN+rVV10": [1.07, 1.67, -4.1, -1.2, 0.8], "optB88-vdW": [1.07, 1.65, -3.9, -1.1, 0.9], "RPBE": [1.09, 1.68, -4.2, -1.3, 0.7], "bonds_at_the_saddle": "N–H 1.49 Å", "log10_prefactor": 13.5}, {"step": "NH2* + NH* → NH3* + N*", "rev-vdW-DF2": [0.68, 0.83, 3.1, 4.5, 5.5], "r²SCAN+rVV10": [0.97, 1.08, 0.4, 2.3, 3.6], "optB88-vdW": [0.91, 1.07, 0.5, 2.4, 3.7], "RPBE": [1.06, 1.3, -1.9, 0.4, 2.0], "bonds_at_the_saddle": "N–H 1.23 Å, N–H 1.40 Å", "log10_prefactor": 11.8}, {"step": "Ti(s) + N* → TiN(s)", "reaction_energy_eV": {"rev-vdW-DF2": -4.82, "r²SCAN+rVV10": -5.01, "optB88-vdW": -4.89, "RPBE": -4.43}}, {"step": "Cl* + H* → HCl(g)", "times": "2", "note": "No minimum was found for HCl*, whose pieces stand for it.", "rev-vdW-DF2": [1.44, 1.44, -0.1, 2.5, 4.3], "r²SCAN+rVV10": [1.84, 1.84, -4.4, -1.0, 1.3], "optB88-vdW": [1.62, 1.62, -2.1, 0.9, 3.0], "RPBE": [1.11, 1.11, 3.4, 5.4, 6.8], "log10_prefactor": 15.2}, {"step": "2 H* → H2*", "times": "1/2", "rev-vdW-DF2": [-0.61, 0.27, 9.3, 9.9, 10.3], "r²SCAN+rVV10": [-0.36, 0.49, 7.0, 8.0, 8.7], "optB88-vdW": [-0.51, 0.43, 7.6, 8.5, 9.1], "RPBE": [-0.54, 0.39, 8.1, 8.9, 9.4], "bonds_at_the_saddle": "H–H 1.19 Å", "log10_prefactor": 12.3}, {"step": "H2* → H2(g)", "times": "1/2", "rev-vdW-DF2": [0.12, 0.12, 13.0, 13.1, 13.1], "r²SCAN+rVV10": [0.17, 0.17, 12.6, 12.7, 12.8], "optB88-vdW": [0.13, 0.13, 13.0, 13.1, 13.1], "RPBE": [-0.07, 0.0, 13.0, 13.1, 13.1], "log10_prefactor": 14.1}]}]}, "competing_reactions": {"fastest_steps_of_each_reactant_and_ligand": {"Ti(N(CH3)2)2Cl2*": [{"step": "Ti(N(CH3)2)2Cl2* → Ti(N(CH3)2)2Cl* + Cl*", "values": "as above"}, {"step": "Ti(N(CH3)2)2Cl2* + H* → Ti(N(CH3)2)Cl2* + HN(CH3)2*", "note": "Its top is the highest of several saddles.", "rev-vdW-DF2": [0.46, 1.36, -0.7, 1.8, 3.6], "r²SCAN+rVV10": [0.75, 1.58, -3.0, -0.1, 2.0], "optB88-vdW": [0.57, 1.48, -2.0, 0.8, 2.8], "RPBE": [0.02, 1.07, 2.4, 4.4, 5.9], "bonds_at_the_saddle": "Ti–N 2.08 Å, N–H 1.33 Å", "log10_prefactor": 13.8}, {"step": "Ti(N(CH3)2)2Cl2* → Ti(CH3NCH2)(N(CH3)2)Cl2* + H*", "values": "as above"}, {"step": "Ti(N(CH3)2)2Cl2* → Ti(N(CH3)2)2Cl2(g)", "values": "as above"}], "H2*": [{"step": "H2* → H2(g)", "values": "as above"}, {"step": "H2* → 2 H*", "values": "as above"}, {"step": "H2* + Cl* → Cl* + 2 H*", "note": "No minimum was found for HCl*, whose pieces stand for it.", "rev-vdW-DF2": [0.61, 1.78, -5.9, -2.7, -0.4], "r²SCAN+rVV10": [0.36, 1.87, -6.8, -3.5, -1.1], "optB88-vdW": [0.51, 1.81, -6.3, -3.0, -0.7], "RPBE": [0.54, 1.78, -5.9, -2.7, -0.4], "bonds_at_the_saddle": "H–H 3.76 Å, H–Cl 1.30 Å", "log10_prefactor": 13.0}], "NH3*": [{"step": "NH3* + NH* → 2 NH2*", "rev-vdW-DF2": [-0.42, 0.0, 13.0, 13.1, 13.1], "r²SCAN+rVV10": [-0.51, 0.0, 13.0, 13.1, 13.1], "optB88-vdW": [-0.43, 0.0, 13.0, 13.1, 13.1], "RPBE": [-0.42, 0.04, 12.9, 12.7, 12.5], "bonds_at_the_saddle": "N–H 1.29 Å, N–H 1.34 Å", "log10_prefactor": 13.1}, {"step": "NH3* + N* → NH2* + NH*", "rev-vdW-DF2": [-0.68, 0.15, 11.6, 11.6, 11.6], "r²SCAN+rVV10": [-0.97, 0.11, 12.0, 12.0, 11.9], "optB88-vdW": [-0.91, 0.16, 11.4, 11.5, 11.5], "RPBE": [-1.06, 0.24, 10.6, 10.8, 11.0], "bonds_at_the_saddle": "N–H 1.23 Å, N–H 1.40 Å", "log10_prefactor": 12.9}, {"step": "N(CH3)2* + NH3* → HN(CH3)2* + NH2*", "rev-vdW-DF2": [0.13, 0.13, 10.8, 11.1, 11.4], "r²SCAN+rVV10": [0.1, 0.1, 11.1, 11.4, 11.6], "optB88-vdW": [0.11, 0.11, 11.0, 11.3, 11.5], "RPBE": [0.12, 0.12, 10.9, 11.2, 11.5], "bonds_at_the_saddle": "N–H 1.31 Å, N–H 1.30 Å", "log10_prefactor": 12.3}, {"step": "NH3* → NH3(g)", "rev-vdW-DF2": [0.86, 0.86, 7.0, 8.4, 9.3], "r²SCAN+rVV10": [0.93, 0.93, 6.2, 7.7, 8.8], "optB88-vdW": [0.89, 0.89, 6.7, 8.1, 9.1], "RPBE": [0.37, 0.37, 12.2, 12.7, 13.0], "log10_prefactor": 15.9}, {"step": "NH3* → NH2* + H*", "values": "as above"}], "N(CH3)2*": [{"step": "N(CH3)2* + NH3* → HN(CH3)2* + NH2*", "values": "as above"}, {"step": "N(CH3)2* → CH3NCH2* + H*", "rev-vdW-DF2": [1.05, 1.05, 2.9, 4.5, 5.7], "r²SCAN+rVV10": [1.1, 1.1, 2.2, 3.9, 5.2], "optB88-vdW": [1.01, 1.01, 3.1, 4.7, 5.8], "RPBE": [1.11, 1.14, 1.1, 3.1, 4.4], "bonds_at_the_saddle": "C–H 2.22 Å", "log10_prefactor": 13.7}]}, "the_precursor_alone": {"about": "One dose and purge of the precursor on the clean face at 400 °C, in rev-vdW-DF2's simulation.", "gases_given_off_less_taken_up_per_nm2": {"CH3NCH2(g)": 5.2, "Ti(N(CH3)2)2Cl2(g)": -2.7, "H2(g)": 2.6, "TiCl3(g)": 0.029}, "left_on_each_nm2": {"TiCl2*": 1.6, "TiCl4*": 0.44, "Ti*": 0.33, "Ti(CH3NCH2)(N(CH3)2)*": 0.1, "TiCl3*": 0.087}, "one_of_its_routes": "Ti(N(CH3)2)2Cl2(g) → TiCl2* + 2 CH3NCH2(g) + H2(g)", "steps": [{"step": "Ti(N(CH3)2)2Cl2(g) → Ti(N(CH3)2)2Cl2*", "values": "as above"}, {"step": "Ti(N(CH3)2)2Cl2* → Ti(CH3NCH2)(N(CH3)2)Cl2* + H*", "values": "as above"}, {"step": "Ti(CH3NCH2)(N(CH3)2)Cl2* → Ti(N(CH3)2)Cl2* + CH3NCH2*", "values": "as above"}, {"step": "Ti(N(CH3)2)Cl2* → TiCl2* + N(CH3)2*", "values": "as above"}, {"step": "N(CH3)2* → CH3NCH2* + H*", "values": "as above"}, {"step": "CH3NCH2* → CH3NCH2(g)", "times": "2", "values": "as above"}, {"step": "2 H* → H2*", "values": "as above"}, {"step": "H2* → H2(g)", "values": "as above"}]}, "by_thermodynamics": {"about": "Each reactant's most favourable overall reaction by itself or with the film, whatever its rate, among the calculated solids and this network's gases, by rev-vdW-DF2's free energy at 300 °C.", "Ti(N(CH3)2)2Cl2": {"reaction": "Ti(N(CH3)2)2Cl2(g) → 1/2 TiN(s) + C(s) + 1/2 TiCl4(g) + 3/4 N2(g) + 3 CH4(g)", "electronic energy, and free energy at 200, 300 and 400 °C with each gas at 1 bar, in eV": {"rev-vdW-DF2": [-1.68, -3.88, -4.27, -4.66], "r²SCAN+rVV10": [-1.72, -3.92, -4.32, -4.71], "optB88-vdW": [-1.69, -3.89, -4.29, -4.68], "RPBE": [-2.0, -4.2, -4.6, -4.99]}, "agreement": "The functionals agree on the sign at 300 °C, where they differ by up to 0.33 eV, or 8% of its mean size."}, "H2": "none", "NH3": {"reaction": "NH3(g) → 3/2 H2(g) + 1/2 N2(g)", "electronic energy, and free energy at 200, 300 and 400 °C with each gas at 1 bar, in eV": {"rev-vdW-DF2": [0.84, -0.01, -0.12, -0.24], "r²SCAN+rVV10": [0.99, 0.14, 0.03, -0.09], "optB88-vdW": [0.77, -0.08, -0.19, -0.31], "RPBE": [0.8, -0.05, -0.16, -0.28]}, "agreement": "The functionals disagree on the sign at 300 °C, where they differ by up to 0.22 eV, or 176% of its mean size."}}, "decomposition_in_the_gas": {"method": "Single points in Gaussian bases in our DFT code, on PBE0-D3(BJ) structures, for the single steps that a search with the learned potential OrbMol-v2 found likeliest. Saddles have transition-state theory's rates, and bonds that break without one a ceiling, from rejoining at every collision. The rates are for 10 Pa of the vapour in 100 Pa of N2, and are forward ones alone, so less is lost where the products rejoin. Surfaces, chains and routes of several steps aren't counted, and can be far faster. Against 5 measured rates of silanes' and aluminium alkyls' eliminations at high pressure, the rates were off by a mean factor of 18.1 in ωB97M-V, 19.8 in PBE0-D3(BJ) and 86.0 in r²SCAN-D4. As free-energy barriers, in ωB97M-V, 8 differences between them of over 0.2 eV (0.68 on average) were 29% off, and 100% had the right sign. So ωB97M-V missed our pass mark (tenfold, with differences under 50% off and 85% right in sign). No transition metal's rate was checked, nor the slowing at low pressure. These rates aren't in the simulation.", "Ti(N(CH3)2)2Cl2": {"fastest_at_400_°C": "Ti(N(CH3)2)2Cl2 → Ti(CH3NCH2)Cl2 + HN(CH3)2", "log10 of the calculated channels' forward rate per second at 200, 300 and 400 °C": {"ωB97M-V": [-5.5, -2.4, -0.1], "PBE0-D3(BJ)": [-4.7, -1.2, 0.9], "r²SCAN-D4": [-6.1, -1.7, 0.5], "ωB97M(2)": [-5.4, -2.3, -0.1], "CCSD(T)": [-5.7, -2.2, 0.0]}}, "H2": {"fastest_at_400_°C": "H2 → 2 H", "log10 of a ceiling on the calculated channels' forward rate per second at 200, 300 and 400 °C": {"ωB97M-V": [-39.8, -31.6, -25.8], "PBE0-D3(BJ)": [-38.0, -30.1, -24.5], "r²SCAN-D4": [-39.4, -31.3, -25.6], "ωB97M(2)": [-39.8, -31.6, -25.8], "CCSD(T)": [-40.2, -31.9, -26.1]}}, "NH3": {"fastest_at_400_°C": "NH3 → NH2 + H", "log10 of a ceiling on the calculated channels' forward rate per second at 200, 300 and 400 °C": {"ωB97M-V": [-38.2, -29.6, -23.6], "PBE0-D3(BJ)": [-36.8, -28.6, -22.7], "r²SCAN-D4": [-36.3, -28.1, -22.3], "ωB97M(2)": [-38.4, -29.8, -23.8], "CCSD(T)": [-37.9, -29.4, -23.5]}}}}, "simulated_growth": {"about": "Simulated every 25 °C. Growth is the metal's atoms a nm² in the last cycle, and counts from 0.15. It's unlimited, as in chemical vapour deposition, if it's over 30 or if a dose of the precursor by itself still deposits over a quarter as much after 200 to 1,900 s of it, on the shared steps, which lack any traps or routes that this cycle's add. That deposit may then still be changing, by tenfold or more. What one reactant deposits otherwise is named at about that share, and etching is a net loss of the metal. Such rates assume an endless supply of gas. Self-limited growth needn't be saturated, since the cycle may clear the residues that stop a reactant by itself. A window is where growth is self-limited, the metal's share of the deposit is within 9 at.% of the film's, the precursor doesn't go on depositing with its residues, and no foreign solid is named. One is named only if it's favoured at the end of every dose (in unlimited growth, of the precursor's), among the elements and the incomplete set of compounds, nearly all binary, that were calculated. The face also has to hold over one atom a nm² of each of its foreign elements, even if only in whole ligands, so a solid may be favoured within a window too. Of several, the one that gains most for each of its atoms is named, though another may be more stable. All four functionals put every checked deposition from a halide, a carbonyl or RuO4 too far uphill, by about half of its enthalpy's mean size, so a lack of growth, or etching, may be false even where they agree.", "doubt": "On a nitride the model has only some of the states through which a real cycle may run, and the metal has to lose its halogens and organic ligands before it joins the film. That can decide the outcome, so a lack of growth may be false. What the precursor deposits by itself may be the film, or a solid that would soon cover the face, though it grows at this face's rates. The precursor's carbon has no sink in the model's main runs, so any that stays shuts the face, and limits the growth by assumption. A lack of deposition by the precursor alone, or a window's upper end, is therefore no sign that it's stable. In the other limit, if its carbon can also become graphite with no barrier, which may be too easy, the precursor alone first goes on depositing at 450 °C in rev-vdW-DF2. Only bare C atoms and chains become graphite, so any other fragments can jam the face, and delay that by over 100 K.", "rev-vdW-DF2": {"outcomes": {"50 to 425 °C": "no growth of TiN", "450 to 650 °C": "unlimited growth"}, "°C": [100, 150, 200, 250, 300, 350, 400], "Ti in a cycle": [0, 0, 0, 0, 0, 0.012, 0.045], "N in a cycle": [0, 0, 0, 0, 0, 0.012, 0.045], "Ti from the precursor alone, with no sink for its carbon": [0, 0, 0, 0, 0, 0.015, 0.062], "Ti from the precursor alone, if its residues can form solids, and its carbon graphite, with no barrier": [0, 0, 0, 0, 0, 0.015, 0.062], "C left in broken ligands by its first dose": [0, 0, 0, 0.026, 0.22, 0.62, 0.2], "at_400_°C_where_the_cycles_give_no_growth": {"left_on_each_nm2": {"TiCl4*": 2.2, "TiCl2*": 0.16, "TiCl3*": 0.063}, "most_limiting_step": "TiCl3* → TiCl3(g), in the dose and purge of Ti(N(CH3)2)2Cl2. Its barrier on the bare face is 3.32 eV. Made ten times faster both ways, it raises the growth a few cycles later from 0.045 to 0.19, the most of 17 tried that pile up no residue. Over the last 20 of 200 more cycles the mean growth is 0.2 with that haste, and 0.045 without."}}, "r²SCAN+rVV10": {"outcomes": {"50 to 400 °C": "no growth of TiN", "425 °C": "self-limited growth", "450 °C": "unlimited growth, with solid C favoured", "475 to 650 °C": "unlimited growth, with solid TiC favoured"}, "°C": [100, 150, 200, 250, 300, 350, 400], "Ti in a cycle": [0, 0, 0, 0, 0, 0, 0.13], "N in a cycle": [0, 0, 0, 0, 0, 0, 0.13], "Ti from the precursor alone, with no sink for its carbon": [0, 0, 0, 0, 0, 0, 0], "Ti from the precursor alone, if its residues can form solids, and its carbon graphite, with no barrier": [0, 0, 0, 0, 0, 0, 0], "earlier_cycles_that_did_grow_where_the_last_doesn't,_if_ten_or_more": {"400 °C": 11}, "C left in broken ligands by its first dose": [0, 0, 0, 0.047, 0.68, 1.7, 1.6], "at_400_°C_where_the_cycles_give_no_growth": {"left_on_each_nm2": {"TiCl4*": 1.1, "TiCl2*": 0.68, "Ti(N(CH3)2)2N*": 0.2, "TiCl3*": 0.18}}}, "optB88-vdW": {"outcomes": {"50 to 400 °C": "no growth of TiN", "425 to 650 °C": "unlimited growth"}, "°C": [100, 150, 200, 250, 300, 350, 400], "Ti in a cycle": [0, 0, 0, 0, 0, 0.0071, 0.06], "N in a cycle": [0, 0, 0, 0, 0, 0.0071, 0.06], "Ti from the precursor alone, with no sink for its carbon": [0, 0, 0, 0, 0, 0.019, 0.078], "Ti from the precursor alone, if its residues can form solids, and its carbon graphite, with no barrier": [0, 0, 0, 0, 0, 0.019, 0.078], "C left in broken ligands by its first dose": [0, 0, 0, 0.038, 0.34, 0.34, 0.018], "at_400_°C_where_the_cycles_give_no_growth": {"left_on_each_nm2": {"TiCl4*": 2.3, "TiCl2*": 0.12}, "most_limiting_step": "TiCl3* → TiCl3(g), in the dose and purge of Ti(N(CH3)2)2Cl2. Its barrier on the bare face is 3.41 eV. Made ten times faster both ways, it raises the growth a few cycles later from 0.06 to 0.28, the most of 21 tried that pile up no residue. Over the last 20 of 200 more cycles the mean growth is 0.28 with that haste, and 0.06 without."}}, "RPBE": {"outcomes": {"50 to 650 °C": "no growth of TiN"}, "°C": [100, 150, 200, 250, 300, 350, 400], "Ti in a cycle": [0, 0, 0, 0, 0, 0, 0], "N in a cycle": [0, 0, 0, 0, 0, 0, 0], "Ti from the precursor alone, with no sink for its carbon": [0, 0, 0, 0, 0, 0, 0], "Ti from the precursor alone, if its residues can form solids, and its carbon graphite, with no barrier": [0, 0, 0, 0, 0, 0, 0], "C left in broken ligands by its first dose": [0, 0, 0, 0, 0, 0, 0], "at_400_°C_where_the_cycles_give_no_growth": {"left_on_each_nm2": {}, "most_limiting_step": "Ti(N(CH3)2)2Cl2* → Ti(N(CH3)2)2Cl* + Cl*, in the dose and purge of Ti(N(CH3)2)2Cl2. Its barrier on the bare face is 1.03 eV. Made ten times faster both ways, it raises the growth a few cycles later from 1.2e-07 to 1.2e-06, the most of 36 tried that pile up no residue. Over the last 20 of 200 more cycles the mean growth is 1.2e-06 with that haste, and 1.2e-07 without."}}, "rev-vdW-DF2, if every adsorbate crowds every other": {"50 to 425 °C": "no growth of TiN", "450 to 575 °C": "unlimited growth, off the film's composition", "600 to 625 °C": "unlimited growth", "650 °C": "unlimited growth, off the film's composition"}, "rev-vdW-DF2, if a metal atom can join or leave the film with one halogen, as at a kink": {"50 to 425 °C": "no growth of TiN", "450 to 650 °C": "unlimited growth"}}, "one_simulated_cycle": {"about": "Cycle 39 of rev-vdW-DF2's simulation at 400 °C, on each nm². Only the largest amounts are given.", "doses": [{"dose": "Ti(N(CH3)2)2Cl2", "gases_given_off_less_taken_up": {"CH3NCH2(g)": 0.26, "Ti(N(CH3)2)2Cl2(g)": -0.13, "H2(g)": 0.13, "TiCl3(g)": 0.079}, "left_after_its_purge": {"TiCl4*": 2.2, "TiCl2*": 0.23, "TiCl3*": 0.073}, "change_in_solids": {}}, {"dose": "H2", "gases_given_off_less_taken_up": {}, "left_after_its_purge": {"TiCl4*": 2.2, "TiCl2*": 0.19, "TiCl3*": 0.068}, "change_in_solids": {}}, {"dose": "NH3", "gases_given_off_less_taken_up": {"H2(g)": 0.19, "NH3(g)": -0.12, "N2(g)": 0.04}, "left_after_its_purge": {"TiCl4*": 2.2, "TiCl2*": 0.16, "TiCl3*": 0.063}, "change_in_solids": {"TiN(s)": 0.045}}]}, "simulated_window_up_to_400_°C": {"rev-vdW-DF2": "none", "r²SCAN+rVV10": "none", "optB88-vdW": "none", "RPBE": "none", "agreement": "No functional has one.", "rev-vdW-DF2, if every adsorbate crowds every other": "none", "rev-vdW-DF2, if the steps whose tops weren't found have no barrier": "none", "rev-vdW-DF2, if a metal atom can join or leave the film with one halogen, as at a kink": "none"}}